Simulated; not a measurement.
{"formula": "K3Y3SnS8", "space_group": "R-3m", "property": "electric field gradients and quadrupole couplings", "method": {"name": "r²SCAN+rVV10", "program": "dft", "known_error": "In our tests on 74 crystals, 83 quadrupole couplings of various elements lay typically 10% from the measured ones, and within 25% four times in five, though small ones can be far off."}, "notes": ["The gradients are for atoms at rest. Vzz is the tensor's principal value of largest size. A coupling is the size of eQVzz/h, for the isotope's tabulated quadrupole moment Q (Stone, IAEA, INDC(NDS)-0833, 2021). A site's number counts its element's sites in the structure's order.", "Spin–orbit coupling is left out, which can move the gradients at and beside Sn. In our tests it moved some heavy elements' by next to nothing, and Bi's in Bi₂Se₃ by over half."], "caution": "The crystal's structure or ground state is in some doubt; see the notes after the results.", "values": {"sites": {"K": {"Vzz_1e21_V_per_m2": -2.15, "asymmetry": 0.25, "Vzz_axis": "along c", "isotope": "39K", "quadrupole_coupling_size_MHz": 3.13, "highest_NQR_line_MHz": 1.58}, "Y": {"Vzz_1e21_V_per_m2": 3.47, "asymmetry": 0.06}, "Sn": {"Vzz_1e21_V_per_m2": -0.75, "asymmetry": 0.0}, "S1": {"Vzz_1e21_V_per_m2": 0.77, "asymmetry": 0.0, "isotope": "33S", "quadrupole_coupling_size_MHz": 1.29, "highest_NQR_line_MHz": 0.643}, "S2": {"Vzz_1e21_V_per_m2": 9.32, "asymmetry": 0.04, "isotope": "33S", "quadrupole_coupling_size_MHz": 15.6, "highest_NQR_line_MHz": 7.82}}}, "structure": {"cell": {"a": 7.899, "c": 22.209}, "sites": [["K", "9d", 0.5, 0, 0.5], ["Y", "9e", 0.5, 0, 0], ["Sn", "3a", 0, 0, 0], ["S", "6c", 0, 0, 0.2659], ["S", "18h", 0.1582, 0.8418, 0.0656]], "relaxed_in": "r²SCAN+rVV10", "starting_structure": "a calculated one from the Alexandria database"}, "ground_state": {"method": "r²SCAN+rVV10", "program": "dft", "energy_above_hull_meV_per_atom": 25, "magnetic_order": "none"}, "notes_on_the_results": {"notes": ["The remaining notes are on the crystal's structure and ground state.", "At its size, the gap in r²SCAN+rVV10 is typically 20 to 40% too narrow, by our tests, and can be under half the real one."]}, "run_times": {"this_property": ["r²SCAN+rVV10 single point with electric field gradients (15 atoms, 100 k-points): 39 s on 4 vCPUs (Intel Xeon)."]}}